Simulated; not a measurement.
{"formula": "Mg4Sn5", "space_group": "I4/mmm", "property": "electric field gradients and quadrupole couplings", "method": {"name": "r²SCAN", "program": "dft", "known_error": "In our tests on 74 crystals, 83 quadrupole couplings of various elements lay typically 10% from the measured ones, and within 25% four times in five, though small ones can be far off."}, "notes": ["The gradients are for atoms at rest. Vzz is the tensor's principal value of largest size. A coupling is the size of eQVzz/h, for the isotope's tabulated quadrupole moment Q (Stone, IAEA, INDC(NDS)-0833, 2021). A site's number counts its element's sites in the structure's order.", "Spin–orbit coupling is left out, which can move the gradients at and beside Sn. In our tests it moved some heavy elements' by next to nothing, and Bi's in Bi₂Se₃ by over half.", "The remaining notes are on the crystal's structure and ground state.", "r²SCAN puts grey tin, the reference for Sn, about 0.1 eV per atom too far below white tin, the metal (against the real difference in Mehl et al., arXiv:2010.07168). So a metal's formation energy can be about 0.1 eV too high for each Sn atom, as our fit to measured intermetallics also finds, with a wide scatter. That changes its energy above the hull only where elemental Sn is a competing phase."], "caution": "Some of these results are doubtful; see the notes after them.", "structure": {"cell": {"a": 10.03, "c": 4.324}, "sites": [["Mg", "8h", 0.335, 0.335, 0], ["Sn", "2a", 0, 0, 0], ["Sn", "8i", 0.3224, 0, 0]], "relaxed_in": "r²SCAN", "starting_structure": "a calculated one from the Alexandria database"}, "values": {"sites": {"Mg": {"Vzz_1e21_V_per_m2": 0.16, "asymmetry": 0.28, "Vzz_axis": "at right angles to c", "isotope": "25Mg", "quadrupole_coupling_size_MHz": 0.757, "highest_NQR_line_MHz": 0.224}, "Sn1": {"Vzz_1e21_V_per_m2": -8.1, "asymmetry": 0.0}, "Sn2": {"Vzz_1e21_V_per_m2": 6.1, "asymmetry": 0.51}}}, "ground_state": {"method": "r²SCAN", "program": "dft", "energy_above_hull_meV_per_atom": 180, "magnetic_order": "none"}, "notes_on_the_results": {"notes": ["At Mg, a coarser mesh of k-points changes the gradient by 10%.", "At Sn1 and Sn2, a coarser mesh of k-points may change the gradient by up to a quarter, or by 0.04 × 10²¹ V/m² where it is small."]}, "run_times": {"this_property": ["r²SCAN single point with electric field gradients, 2 runs (9 atoms): 8 s (1,029 k-points) and 15 s (2,187 k-points) on 16 vCPUs (AMD EPYC)."]}}